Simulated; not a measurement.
{"formula": "Sr2CdReO6", "space_group": "C2/m", "property": "magnetic ground state among collinear orders", "method": {"name": "r²SCAN", "program": "dft", "known_error": "On insulators without a U in our tests, it told rightly whether a magnet has a net moment or is an antiferromagnet in 124 of 135, missed measured ordered moments by 0.4 μB on average, and gave an order to 9 of 22 that really have none. Its competing phases and elements may have used any of our builds. Put on one zero, their energies agreed within 0.13 meV per atom in nine of ten, but about one magnetic run in fifty ended in another state."}, "notes": ["The moments are spins alone, and a site's is that within a sphere whose radius is about 0.4 of its atom's shortest bond. That holds only a third to three quarters of a 4d or 5d ion's spin.", "A label such as O2 counts that element's sites, in the structure's order.", "The values with spin–orbit coupling rest on a further run, with no atom moved and the spins started along c. All the others leave it out.", "The magnetic orders were compared without spin–orbit coupling, which is strong on Re, and can change which is lowest."], "caution": "Some of these results are doubtful; see the notes after them.", "structure": {"cell": {"a": 9.901, "b": 5.781, "c": 5.841, "beta": 125.39}, "sites": [["Sr", "4i", 0.2476, 0, 0.7318], ["Cd", "2a", 0, 0, 0], ["Re", "2d", 0, 0.5, 0.5], ["O", "4i", 0.2785, 0, 0.1912], ["O", "8j", 0.051, 0.2649, 0.3219]], "relaxed_in": "r²SCAN", "starting_structure": "a calculated one from the Alexandria database"}, "values": {"magnetic_order": "antiferromagnetic", "kind_of_order_is_decided_in_this_method": false, "net_moment_μB_per_formula_unit": 0.0, "site_moments_μB": {"Re": [0.41, -0.41], "O2": [0.06, -0.06]}, "with_spin_orbit": {"sizes_of_spin_moments_μB": {"Re": 0.39}}, "without_it_on_the_same_k_points": {"sizes_of_spin_moments_μB": {"Re": 0.41}}, "list_of_orders": [{"order": "parallel spins", "energy_meV_per_magnetic_atom": 0}, {"order": "spins opposed in 1/6 of the Re–Re pairs at 5.68 Å", "energy_meV_per_magnetic_atom": 5.0}, {"order": "the ground state's order (spins opposed in 1/3 of the Re–Re pairs at 5.68 Å)", "energy_meV_per_magnetic_atom": 10.0}, {"order": "spins opposed in 2/3 of the Re–Re pairs at 5.68 Å", "energy_meV_per_magnetic_atom": 13.9}, {"order": "spins opposed in all of the Re–Re pairs at 5.68 Å", "energy_meV_per_magnetic_atom": 14.0}]}, "ground_state": {"method": "r²SCAN", "program": "dft", "energy_above_hull_meV_per_atom": 29}, "notes_on_the_results": {"notes": ["The lowest orders lie so close that the rougher and the final runs rank them differently, so the kind of order isn't decided.", "By their coarse meshes of k-points, the list's energies can be several meV off.", "The crystal's relaxation began in space group R-3 with 10 atoms in the primitive cell, and didn't keep that symmetry.", "Spins are opposed in all of the Re–Re pairs at 5.73 Å and in none at 5.79 Å.", "This is the lowest state found from six collinear starts. The list's distances and energies, per Re, are from rougher runs with fewer k-points, on the structure to which parallel spins first relaxed. With the two compared states relaxed and with the full k-points, this state lies 1.9 meV per Re below parallel spins. The list leaves out the state without moments, which lies at +230.", "This order ends lower than in the list, after a relaxation that strains the crystal by up to 2.9% and shifts atoms by up to 0.33 Å.", "Parallel spins gain 12.3 meV per Re by a distortion that changes the crystal's symmetry, to which an opposed order led, and the comparison allows for that.", "Without a U, the gap in r²SCAN of a compound with moments on an open d shell can be several times too narrow."]}}